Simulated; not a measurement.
{"formula": "SrYON", "space_group": "Pbcm", "property": "electric field gradients and quadrupole couplings", "method": {"name": "r²SCAN", "program": "dft", "known_error": "In our tests on 74 crystals, 83 quadrupole couplings of various elements lay typically 10% from the measured ones, and within 25% four times in five, though small ones can be far off."}, "notes": ["The gradients are for atoms at rest. Vzz is the tensor's principal value of largest size. A coupling is the size of eQVzz/h, for the isotope's tabulated quadrupole moment Q (Stone, IAEA, INDC(NDS)-0833, 2021).", "The remaining notes are on the crystal's structure and ground state.", "The gap in r²SCAN is typically 20 to 30% too narrow, by our tests."], "caution": "Some of these results are doubtful; see the notes after them.", "values": {"sites": {"Sr": {"Vzz_1e21_V_per_m2": 3.67, "asymmetry": 0.82, "isotope": "87Sr", "quadrupole_coupling_size_MHz": 27.1, "highest_NQR_line_MHz": 4.26}, "Y": {"Vzz_1e21_V_per_m2": 3.11, "asymmetry": 0.88}, "O": {"Vzz_1e21_V_per_m2": -1.36, "asymmetry": 0.43, "isotope": "17O", "quadrupole_coupling_size_MHz": 0.842, "highest_NQR_line_MHz": 0.244}, "N": {"Vzz_1e21_V_per_m2": 0.87, "asymmetry": 0.75, "Vzz_axis": "towards a neighbouring Sr", "isotope": "14N", "quadrupole_coupling_size_MHz": 0.429, "highest_NQR_line_MHz": 0.403}}}, "structure": {"cell": {"a": 8.263, "b": 7.207, "c": 5.001}, "sites": [["Sr", "4d", 0.131, 0.0858, 0.25], ["Y", "4d", 0.3831, 0.5877, 0.25], ["O", "4d", 0.1419, 0.434, 0.25], ["N", "4d", 0.3904, 0.9058, 0.25]], "relaxed_in": "r²SCAN", "starting_structure": "a calculated one from the Open Quantum Materials Database"}, "ground_state": {"method": "r²SCAN", "program": "dft", "energy_above_hull_meV_per_atom": 128, "magnetic_order": "none"}, "notes_on_the_results": {"notes": ["By Löwdin's projections, N's p orbital along the axis of Vzz holds 1.42 electrons, and the two across it 1.43 each on average. These counts move charge from anions to cations, so they compare only between sites with like neighbours, and to about 0.03 electron. In our tests an imbalance of under 0.2 electron followed the gradient poorly.", "Where the asymmetry is near 1, Vzz's sign and axis say little."]}, "run_times": {"this_property": ["r²SCAN single point with electric field gradients (16 atoms, 144 k-points): 14 s on 4 vCPUs (AMD EPYC).", "r²SCAN single point (16 atoms, 144 k-points): 26 s on 4 vCPUs (AMD EPYC).", "Together these used 2.7 vCPU-minutes."]}}